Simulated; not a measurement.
{"formula": "Mn2Al5", "space_group": "P6_3/mmc", "property": "relaxed structure and formation energy", "method": {"name": "r²SCAN", "program": "dft", "known_error": "On magnetic metals in our tests, it missed measured formation enthalpies by 0.08 eV per atom and volumes by 2% on average. Its competing phases and elements may have used one too. Put on one zero, their energies agreed within 0.13 meV per atom in nine of ten, but about one magnetic run in fifty ended in another state."}, "notes": ["A learned potential took the relaxation's first steps, and DFT finished it. No distortion of lower symmetry was looked for, except any that an order of spins or orbitals brings, so the crystal may be unstable against one.", "The hull is built from a list of measured and predicted phases of these elements, in the same method. Most of those were relaxed by a learned potential and then loosely by DFT, which in a few left the potential's cell as it was.", "In our tests the cohesive energies of 22 transition metals missed by 0.4 eV per atom on average, and a compound carries its elements' errors in proportion.", "The states at the Fermi level are averaged over about 0.1 eV.", "A label such as Mn1 counts that element's sites, in the structure's order.", "The formation energy is relative to antiferromagnetic δ-Mn (lower in r²SCAN than its usual form) and fcc Al.", "r²SCAN can give a metal moments that are too large, or that the real one lacks, and can choose the wrong order."], "caution": "Some of these results are doubtful; see the notes after them.", "values": {"formation_energy_eV_per_atom": -0.229, "energy_above_hull_meV_per_atom": 12, "cohesive_energy_eV_per_atom": 3.72, "band_gap_eV": 0.0, "states_at_fermi_level_per_eV_per_atom": 0.28, "unenhanced_sommerfeld_coefficient_mJ_per_K2_per_mol_of_atoms": 0.66, "density_g_per_cm3": 3.97, "volume_Å3_per_atom": 14.64, "magnetic_order": "antiferromagnetic", "kind_of_order_is_decided_in_this_method": true, "net_moment_μB_per_formula_unit": 0.0, "dimensions_of_bonding": 3, "is_polar": false, "nearest_neighbours_Å": {"Mn–Al": 2.43}, "neighbours": {"Mn1": "9 Al (6 at 2.43 and 3 at 2.66 Å) [tricapped trigonal prism]", "Mn2": "10 Al at 2.49 to 2.81 Å and 2 Mn at 2.69 Å [icosahedron]", "Al1": "6 Mn at 2.56 Å and 6 Al at 2.65 Å [icosahedron]", "Al2": "3 Mn (2 at 2.49 and 1 at 2.66 Å) and 10 Al (4 at 2.87, 4 at 2.99 and 2 at 3.01 Å)", "Al3": "4 Mn (1 at 2.43, 1 at 2.64 and 2 at 2.81 Å) and 9 Al at 2.65 to 3.09 Å"}, "lowest_mixture_of_other_formulas": [{"formula": "Mn3Al10", "space_group": "P6_3/mmc", "share_of_atoms": 0.619, "formation_energy_eV_per_atom": -0.214, "structure_is_from": "the Materials Project"}, {"formula": "Mn3Al5", "space_group": "I4/mmm", "share_of_atoms": 0.381, "formation_energy_eV_per_atom": -0.283, "structure_is_from": "Alexandria"}], "energy_above_that_mixture_meV_per_atom": 12}, "structure": {"cell": {"a": 7.628, "c": 8.136}, "sites": [["Mn", "2c", "1/3", "2/3", 0.25], ["Mn", "6h", 0.8823, 0.7646, 0.25], ["Al", "2a", 0, 0, 0], ["Al", "6h", 0.5349, 0.0698, 0.25], ["Al", "12k", 0.1983, 0.3966, 0.0475]], "relaxed_in": "r²SCAN", "before_relaxation": {"source": "a calculated one from the Alexandria database", "space_group": "P6_3/mmc", "cell": {"a": 7.639, "c": 8.083}, "sites": [["Mn", "2c", "1/3", "2/3", 0.25], ["Mn", "6h", 0.8809, 0.7618, 0.25], ["Al", "2a", 0, 0, 0], ["Al", "6h", 0.5355, 0.071, 0.25], ["Al", "12k", 0.1977, 0.3954, 0.0479]]}}, "notes_on_the_results": {"notes": ["Learned potentials relaxed some other structures of this formula and put them higher, and DFT didn't calculate them, so one may still be lower. The nearest is in space group P4/mbm, and is estimated to lie about 40 meV per atom higher.", "The relaxed crystal is itself among the listed phases, one built by analogy with a form of Co₂Al₅."]}, "run_times": {"relaxation_and_ground_state": ["The learned potential PET-OMat, first guess at the structure, which DFT may not use (28 atoms): 8 s on 4 vCPUs (AMD EPYC).", "r²SCAN single point, 2 runs (28 atoms): 15 s (5×5×5 k-mesh, light settings) and 21 s (3×3×3 k-mesh, spin-polarised) on 4 vCPUs (AMD EPYC).", "r²SCAN single point, 39 runs (spin-polarised): from 8 s to 45 s (both of those: 28 atoms, 5×5×5 k-mesh, light settings) on 16 vCPUs (AMD EPYC), summing to 16 min.", "r²SCAN relaxation, 2 runs (28 atoms, 5×5×5 k-mesh, spin-polarised): 23 s (5 steps) and 31 s (6 steps) on 16 vCPUs (AMD EPYC).", "r²SCAN single point with band energies (28 atoms, 294 k-points, bands at 72 k-points, spin-polarised): 65 s on 16 vCPUs (AMD EPYC).", "Together these used 4.9 vCPU-hours."]}}